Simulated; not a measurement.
{"formula": "CdSiO3", "space_group": "P2_1/c", "property": "relaxed structure and ground state", "method": {"name": "r²SCAN0", "program": "dft", "in_general": "The crystal is relaxed with density functional theory in a plane-wave PAW code, using r²SCAN0, a hybrid of r²SCAN with a quarter of exact exchange, with spin. DFT starts from a learned potential's guess (PET-MAD or PET-OMat) where that lies near the starting structure, and from the starting structure too where the guess goes far. A few collinear magnetic orders are tried wherever a moment survives, and the relaxation keeps the starting symmetry unless such an order lowers it. All this is at 0 K, for perfectly ordered crystals, without zero-point energy, spin–orbit coupling, a Hubbard U or long-range dispersion forces. Here r²SCAN relaxes each crystal first and searches its magnetic orders. r²SCAN0 then relaxes it again on a coarser k-mesh, and its energy is corrected to the usual mesh by the change that r²SCAN shows between the two. In HSE06, where we tested it, that leaves an error of about 2 meV per atom in an insulator, and up to 20 in a metal. Where both functionals give a crystal no moments and a gap of over 0.15 eV, and r²SCAN shows that the coarser mesh displaces its structure, that is corrected in the same way."}, "structure": {"cell": {"a": 6.939, "b": 7.239, "c": 15.014, "beta": 94.85}, "sites": [["Cd", "4e", 0.0131, 0.1241, 0.2487], ["Cd", "4e", 0.2503, 0.6281, 0.5995], ["Cd", "4e", 0.2538, 0.1201, 0.6017], ["Si", "4e", 0.2386, 0.1613, 0.9099], ["Si", "4e", 0.2392, 0.5895, 0.9102], ["Si", "4e", 0.4535, 0.6237, 0.3015], ["O", "4e", 0.0427, 0.1232, 0.8465], ["O", "4e", 0.042, 0.6298, 0.8488], ["O", "4e", 0.2269, 0.12, 0.013], ["O", "4e", 0.2315, 0.6289, 0.0143], ["O", "4e", 0.2966, 0.1242, 0.4], ["O", "4e", 0.3043, 0.624, 0.2142], ["O", "4e", 0.3176, 0.1254, 0.2043], ["O", "4e", 0.415, 0.6981, 0.8664], ["O", "4e", 0.4157, 0.0547, 0.8658]], "relaxed_in": "r²SCAN0", "starting_structure": "a measured one from the Crystallography Open Database", "before_relaxation": {"space_group": "P2_1/c", "cell": {"a": 6.946, "b": 7.256, "c": 15.07, "beta": 94.79}, "sites": [["Cd", "4e", 0.0123, 0.1239, 0.2485], ["Cd", "4e", 0.2496, 0.6279, 0.5987], ["Cd", "4e", 0.2537, 0.1199, 0.6015], ["Si", "4e", 0.2385, 0.1612, 0.9101], ["Si", "4e", 0.2394, 0.5902, 0.9106], ["Si", "4e", 0.4539, 0.6233, 0.3014], ["O", "4e", 0.0431, 0.1232, 0.8463], ["O", "4e", 0.0428, 0.6305, 0.8491], ["O", "4e", 0.2259, 0.1201, 0.0132], ["O", "4e", 0.2314, 0.6289, 0.0148], ["O", "4e", 0.2977, 0.1239, 0.4004], ["O", "4e", 0.3046, 0.6241, 0.2141], ["O", "4e", 0.3173, 0.1255, 0.2045], ["O", "4e", 0.4158, 0.6982, 0.8667], ["O", "4e", 0.4167, 0.0551, 0.8659]]}}, "values": {"volume_Å3_per_atom": 12.52, "density_g_per_cm3": 5.0, "formation_energy_eV_per_atom": -2.419, "band_gap_eV": 5.63, "least_direct_gap_eV": 5.68, "magnetic_order": "none"}, "measured": ["Measured at an unlisted temperature: a = 6.946 Å, b = 7.256 Å, c = 15.070 Å and β = 94.79° (Weil, Acta Crystallographica E, 2005; COD 2206022). The relaxed volume is 0.7% smaller. In the measured cell, the relaxed fractional coordinates put every atom within 0.02 Å of its measured place."], "notes_on_the_results": {"notes": ["Relaxed CdSiO₃: space group P2_1/c, 60 atoms in the primitive cell, 12.52 Å³ per atom, 5.00 g/cm³", "Neighbours: Cd1 has 7 O (6 at 2.27 to 2.37 and 1 at 2.88 Å). Cd2 and Cd3 have 6 O at 2.17 to 2.49 Å [CdO₆ octahedron, uneven bonds, angles 64 to 109°]. Si1, Si2 and Si3 have 4 O at 1.59 to 1.65 Å [SiO₄ tetrahedron, angles 102 to 122°]. O1, O2, O6 and O7 have 1 Si at 1.60 to 1.62 Å and 3 Cd at 2.24 to 2.49 Å. O3 and O4 have 1 Si at 1.59 Å and 2 Cd at 2.17 to 2.30 Å. O5 has 2 Si at 1.61 Å (148° apart) and 1 Cd at 2.88 Å. O8 and O9 have 2 Si at 1.64 to 1.65 Å (140 to 141° apart) and 1 Cd at 2.37 to 2.39 Å. The shortest Cd–Si distance is 3.03 Å, Si–Si 3.09 Å and Cd–Cd 3.42 Å.", "Formation energy: −2.419 eV per atom, from hcp Cd (space group P6_3/mmc), Si (space group Fd-3m) and O₂ molecules.", "Magnetism: no moments.", "r²SCAN had relaxed the crystal to 12.72 Å³ per atom.", "Band gap (r²SCAN0): 5.63 eV, indirect, from a point near k = (0.44, 0, 0.28) to Γ. The least direct gap is 5.68 eV, at Γ. On this structure r²SCAN's gap is 3.41 eV, and its least direct gap is 3.46 eV. Here k is in the reciprocal axes of the conventional cell."]}, "run_times": {"this_calculation": ["The learned potential PET-MAD, first guess at the structure, which DFT may not use (60 atoms): 13 s on 4 vCPUs (Intel Xeon).", "r²SCAN single point, 3 runs (60 atoms): from 18 s (9 k-points) to 86 s (60 k-points) on 4 vCPUs, summing to 3.2 min.", "r²SCAN single point (60 atoms, 60 k-points): 28 s on 16 vCPUs (AMD EPYC).", "r²SCAN relaxation (60 atoms, 18 k-points, 5 steps): 58 s on 4 vCPUs (AMD EPYC).", "r²SCAN0 relaxation (60 atoms, 9 k-points, 6 steps): 79 s on 32 vCPUs (AMD EPYC).", "r²SCAN single point with band energies, 2 runs (60 atoms, 18 k-points): 20 s (bands at 21 k-points) and 43 s (bands at 60 k-points) on 16 vCPUs (AMD EPYC).", "r²SCAN0 single point with band energies (60 atoms, 8 k-points, bands at 1 k-point): 44 s on 32 vCPUs (AMD EPYC).", "Together these used 1.8 vCPU-hours."]}}